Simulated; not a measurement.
{"formula": "Ta2O5", "space_group": "C2/m", "property": "surface energy and band edges", "of": {"face": "(3 1 1)", "termination": "half a plane of O, with Ta at 1.12 Å, half a plane of O at 2.07 Å and O at 2.20 Å beneath it as cut"}, "method": {"name": "r²SCAN on a slab, with HSE06 for the band edges that are marked so", "program": "dft", "known_error": "In our tests on ten faces, ionisation energies were on average 0.4 eV off in HSE06 and 0.8 in r²SCAN, and up to 1.1 and 1.7 too low (MgO), and seven faces' affinities 0.3 and 0.4 eV off on average, and up to 0.9 and 1.2; the surface energy is untested."}, "notes": ["The cut isn't flat, but goes round some atoms.", "The cut breaks 14.3 Ta–O (1.99 to 2.20 Å) bonds per nm², for the two new faces together.", "The slab is bare and stoichiometric. A learned potential (PET-OMat) chose its cut and starting positions, from which r²SCAN relaxed it, with its middle held. A reconstruction may have been missed.", "The values leave out spin–orbit coupling.", "The remaining notes are on the crystal's structure and ground state.", "The gap in r²SCAN is typically 20 to 30% too narrow, by our tests."], "caution": "Some of these results are doubtful; see the notes after them.", "structure": {"cell": {"a": 12.996, "b": 3.836, "c": 3.879, "beta": 90.36}, "sites": [["Ta", "4i", 0.1459, 0, 0.0296], ["O", "2a", 0, 0, 0], ["O", "4i", 0.1491, 0, 0.5081], ["O", "4i", 0.3148, 0, 0.9983]], "relaxed_in": "r²SCAN", "starting_structure": "a calculated one from the Open Quantum Materials Database", "slab": {"atoms": 56, "thickness_A": 18.4, "surface_cell": {"a": 5.46, "b": 7.83, "gamma": 100.6}}}, "values": {"surface_energy_J_per_m2": 0.82, "ionisation_energy_eV": 9.1, "electron_affinity_eV": 6.26, "ionisation_energy_hse06_eV": 9.95, "electron_affinity_hse06_eV": 6.12, "gap_at_face_eV": 2.84, "tensile_surface_stress_averaged_over_directions_N_per_m": -1.4, "outer_atoms_move_out_from_slab_middle_A": {"O": 0.2}}, "measured": ["Measured on Ta2O5 (phase not stated): electron affinity 3.3 eV."], "ground_state": {"method": "r²SCAN", "program": "dft", "energy_above_hull_meV_per_atom": 14, "magnetic_order": "none"}, "notes_on_the_results": {"notes": ["Relaxing moves O atoms by up to 1.8 Å, so the values are of a face that has rearranged, and may no longer end as it was cut.", "The remaining notes are on the crystal's structure and ground state.", "The crystal lies 14 meV per atom above another structure of this formula, one built by analogy with a form of Nb₂O₅, in space group C2/c."]}, "run_times": {"this_property": ["The learned potential PET-OMat, first guess at the structure, which DFT may not use (7 atoms): 11 s on 4 vCPUs (AMD EPYC).", "The learned potential PET-OMat, screening and relaxations of candidate slabs, 3 runs (at most 128 atoms): from 41 s (1 face) to 2.9 min (15 faces) on 16 vCPUs, summing to 4.4 min.", "r²SCAN relaxation in a fixed cell, 6 runs (cell with vacuum): from 5 s (14 atoms, 25 k-points, 4 steps) to 52 s (56 atoms, 9 k-points, 9 steps) on 16 vCPUs (AMD EPYC), summing to 2.6 min.", "r²SCAN single point, 4 runs (12 k-points, cell with vacuum): from 18 s (35 atoms) to 45 s (56 atoms) on 16 vCPUs, summing to 1.8 min.", "r²SCAN single point, 8 runs: from 8 s (7 atoms, 132 k-points) to 24 s (35 atoms, 6 k-points, cell with vacuum) on 4 vCPUs (AMD EPYC), summing to 1.8 min.", "r²SCAN single point with band energies, 3 runs (cell with vacuum): from 11 s (21 atoms, 36 k-points, bands at 39 k-points) to 50 s (63 atoms, 12 k-points, bands at 26 k-points) on 16 vCPUs (AMD EPYC), summing to 1.7 min.", "r²SCAN single point with band energies, 2 runs (7 atoms, bands at 1 k-point): 5 s (72 k-points) and 7 s (100 k-points) on 4 vCPUs (AMD EPYC).", "HSE06 single point with band energies (7 atoms, 100 k-points, bands at 4 k-points): 13 s on 16 vCPUs (AMD EPYC).", "HSE06 single point, 3 runs (cell with vacuum): from 46 s (14 atoms, 16 k-points) to 6.7 min (35 atoms, 6 k-points) on 16 vCPUs (AMD EPYC), summing to 11 min.", "Together these used 5.9 vCPU-hours.", "These runs were for 3 cuts of its faces together."]}}